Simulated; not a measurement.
{"formula": "Ba4AgGaS6", "space_group": "P2_1/c", "property": "electric field gradients and quadrupole couplings", "method": {"name": "r²SCAN+rVV10", "program": "dft", "known_error": "In our tests on 74 crystals, 83 quadrupole couplings of various elements lay typically 10% from the measured ones, and within 25% four times in five, though small ones can be far off."}, "notes": ["The gradients are for atoms at rest. Vzz is the tensor's principal value of largest size. A coupling is the size of eQVzz/h, for the isotope's tabulated quadrupole moment Q (Stone, IAEA, INDC(NDS)-0833, 2021). A site's number counts its element's sites in the structure's order.", "The remaining notes are on the crystal's structure and ground state.", "r²SCAN+rVV10 puts Cu's and Ag's filled d levels too high, so such a compound's gap is typically 0.6 to 1.1 eV too narrow, and can close."], "caution": "Some of these results are doubtful; see the notes after them.", "structure": {"cell": {"a": 8.636, "b": 8.776, "c": 17.66, "beta": 104.19}, "sites": [["Ag", "4e", 0.0594, 0.1281, 0.3657], ["Ba", "4e", 0.098, 0.7486, 0.4593], ["Ba", "4e", 0.2192, 0.5804, 0.7125], ["Ba", "4e", 0.2573, 0.0798, 0.7871], ["Ba", "4e", 0.3946, 0.2389, 0.0428], ["Ga", "4e", 0.4446, 0.6271, 0.1349], ["S", "4e", 0.0154, 0.691, 0.2812], ["S", "4e", 0.0962, 0.1125, 0.9328], ["S", "4e", 0.2004, 0.5019, 0.1012], ["S", "4e", 0.3477, 0.0011, 0.3983], ["S", "4e", 0.4129, 0.6374, 0.5758], ["S", "4e", 0.4916, 0.1768, 0.2335]], "relaxed_in": "r²SCAN+rVV10", "starting_structure": "a guess, made by putting other elements into another crystal's structure, and relaxing or resizing it with learned potentials"}, "values": {"sites": {"Ag": {"Vzz_1e21_V_per_m2": -5.98, "asymmetry": 0.46}, "Ba1": {"Vzz_1e21_V_per_m2": -7.67, "asymmetry": 0.88, "isotope": "137Ba", "quadrupole_coupling_size_MHz": 43.8, "highest_NQR_line_MHz": 24.5}, "Ba2": {"Vzz_1e21_V_per_m2": -4.94, "asymmetry": 0.24, "isotope": "137Ba", "quadrupole_coupling_size_MHz": 28.2, "highest_NQR_line_MHz": 14.2}, "Ba3": {"Vzz_1e21_V_per_m2": -5.05, "asymmetry": 0.2, "isotope": "137Ba", "quadrupole_coupling_size_MHz": 28.8, "highest_NQR_line_MHz": 14.5}, "Ba4": {"Vzz_1e21_V_per_m2": -8.2, "asymmetry": 0.5, "isotope": "137Ba", "quadrupole_coupling_size_MHz": 46.8, "highest_NQR_line_MHz": 24.3}, "Ga": {"Vzz_1e21_V_per_m2": -0.74, "asymmetry": 0.77, "Vzz_axis": "towards a neighbouring S", "isotope": "69Ga", "quadrupole_coupling_size_MHz": 3.06, "highest_NQR_line_MHz": 1.68}, "S1": {"Vzz_1e21_V_per_m2": 5.08, "asymmetry": 0.35, "isotope": "33S", "quadrupole_coupling_size_MHz": 8.52, "highest_NQR_line_MHz": 4.34}, "S2": {"Vzz_1e21_V_per_m2": 5.15, "asymmetry": 0.08, "isotope": "33S", "quadrupole_coupling_size_MHz": 8.65, "highest_NQR_line_MHz": 4.33}, "S3": {"Vzz_1e21_V_per_m2": 10.2, "asymmetry": 0.5, "isotope": "33S", "quadrupole_coupling_size_MHz": 17.2, "highest_NQR_line_MHz": 8.93}, "S4": {"Vzz_1e21_V_per_m2": 10.6, "asymmetry": 0.49, "isotope": "33S", "quadrupole_coupling_size_MHz": 17.8, "highest_NQR_line_MHz": 9.23}, "S5": {"Vzz_1e21_V_per_m2": 9.18, "asymmetry": 0.05, "isotope": "33S", "quadrupole_coupling_size_MHz": 15.4, "highest_NQR_line_MHz": 7.71}, "S6": {"Vzz_1e21_V_per_m2": 9.66, "asymmetry": 0.08, "isotope": "33S", "quadrupole_coupling_size_MHz": 16.2, "highest_NQR_line_MHz": 8.11}}}, "ground_state": {"method": "r²SCAN+rVV10", "program": "dft", "energy_above_hull_meV_per_atom": 0, "magnetic_order": "none"}, "notes_on_the_results": {"notes": ["By Löwdin's projections, Ga's p orbital along the axis of Vzz holds 0.60 electrons, and the two across it 0.58 each on average. These counts move charge from anions to cations, so they compare only between sites with like neighbours, and to about 0.03 electron. In our tests an imbalance of under 0.2 electron followed the gradient poorly.", "Where the asymmetry is near 1, Vzz's sign and axis say little."]}, "run_times": {"this_property": ["r²SCAN+rVV10 single point with electric field gradients (48 atoms, 36 k-points): 38 s on 16 vCPUs (AMD EPYC).", "r²SCAN+rVV10 single point (48 atoms, 36 k-points): 68 s on 16 vCPUs (AMD EPYC).", "Together these used 28 vCPU-minutes."]}}